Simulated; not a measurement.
{"formula": "NaBaP3O9", "space_group": "P2_12_12_1", "property": "relaxed structure and ground state", "method": {"name": "MS2", "program": "VASP 6.6.1", "in_general": "The crystal is relaxed with density functional theory in VASP, a plane-wave PAW code, using MS2, a meta-GGA functional, with spin. DFT starts from a learned potential's guess (PET-MAD or PET-OMat) where that lies near the starting structure, and from the starting structure too where the guess goes far. A few collinear magnetic orders are tried wherever a moment survives, and the relaxation keeps the starting symmetry unless such an order lowers it. All this is at 0 K, for perfectly ordered crystals, without zero-point energy, spin–orbit coupling, a Hubbard U or long-range dispersion forces. VASP gives the energies, forces and stresses, and our own optimiser moves the atoms and the cell, with the stress corrected for the finite cutoff. In our tests, runs on one structure settled in states up to 0.17 eV per atom apart, and volumes were up to 8% too small."}, "values": {"volume_Å3_per_atom": 14.09, "density_g_per_cm3": 3.35, "formation_energy_eV_per_atom": -2.499, "band_gap_eV": 6.06, "least_direct_gap_eV": 6.06, "magnetic_order": "none"}, "structure": {"cell": {"a": 5.776, "b": 11.087, "c": 12.317}, "sites": [["Na", "4a", 0.101, 0.0241, 0.365], ["Ba", "4a", 0.0953, 0.3932, 0.4182], ["P", "4a", 0.0881, 0.2994, 0.685], ["P", "4a", 0.1022, 0.6513, 0.645], ["P", "4a", 0.1139, 0.9114, 0.6297], ["O", "4a", 0.0101, 0.061, 0.9263], ["O", "4a", 0.0199, 0.9977, 0.5482], ["O", "4a", 0.086, 0.1801, 0.7588], ["O", "4a", 0.0831, 0.4027, 0.7763], ["O", "4a", 0.1055, 0.778, 0.58], ["O", "4a", 0.1252, 0.8037, 0.8841], ["O", "4a", 0.1588, 0.0619, 0.1808], ["O", "4a", 0.1693, 0.3737, 0.1956], ["O", "4a", 0.1872, 0.6934, 0.1261]], "relaxed_in": "MS2", "starting_structure": "a measured one from the Crystallography Open Database", "before_relaxation": {"space_group": "P2_12_12_1", "cell": {"a": 5.785, "b": 11.055, "c": 12.278}, "sites": [["Na", "4a", 0.1016, 0.0236, 0.3643], ["Ba", "4a", 0.0985, 0.392, 0.4193], ["P", "4a", 0.0905, 0.2992, 0.6863], ["P", "4a", 0.1043, 0.6526, 0.6424], ["P", "4a", 0.1152, 0.9134, 0.629], ["O", "4a", 0.0069, 0.0623, 0.9303], ["O", "4a", 0.0216, 0.9992, 0.5478], ["O", "4a", 0.0799, 0.1804, 0.7622], ["O", "4a", 0.085, 0.4043, 0.7769], ["O", "4a", 0.1114, 0.7794, 0.5791], ["O", "4a", 0.1168, 0.8027, 0.8846], ["O", "4a", 0.1548, 0.0595, 0.1807], ["O", "4a", 0.1622, 0.3703, 0.1937], ["O", "4a", 0.18, 0.6929, 0.1306]]}}, "measured": ["Measured at an unlisted temperature: a = 5.785 Å, b = 11.055 Å and c = 12.278 Å (Martin and Mitschler, Acta Crystallographica B 28, 2348, 1972; COD 2107409). The relaxed volume is 0.5% larger. In the measured cell, the relaxed fractional coordinates put every atom within 0.07 Å of its measured place."], "notes_on_the_results": {"notes": ["Relaxed NaBaP₃O₉: space group P2_12_12_1, 56 atoms in the primitive cell, 14.09 Å³ per atom, 3.35 g/cm³", "Neighbours: Na has 6 O at 2.32 to 2.55 Å [NaO₆ octahedron, angles 72 to 114°; 1 more O at 3.18 Å]. Ba has 8 O at 2.67 to 3.01 Å [1 more O at 3.41 Å]. P1, P2 and P3 have 4 O at 1.48 to 1.64 Å. O1, O2, O7 and O8 have 1 P at 1.48 to 1.49 Å, 1 Na at 2.32 to 2.55 Å and 1 Ba at 2.67 to 2.78 Å. O3, O4 and O5 have 2 P at 1.60 to 1.64 Å (124 to 128° apart). O6 and O9 have 1 P at 1.49 to 1.50 Å, 1 Na at 2.49 to 2.51 Å and 2 Ba at 2.75 to 3.01 Å. The shortest Na–Ba distance is 3.94 Å.", "Formation energy: −2.499 eV per atom, from bcc Na (space group Im-3m), bcc Ba (space group Im-3m), black P (space group Cmce; measured enthalpies usually start from red P or else from white P, which lies higher) and O₂ molecules.", "Magnetism: no moments survive from a start with parallel spins.", "Band gap (MS2): 6.06 eV, direct, at Γ."]}, "run_times": {"this_calculation": ["The learned potential PET-MAD, first guess at the structure, which DFT may not use (56 atoms): 19 s on 4 vCPUs (AMD EPYC).", "VASP, MS2 single point, 2 runs (56 atoms): 22 min (8 k-points, spin-polarised, light settings) and 25 min (45 k-points) on 16 vCPUs (AMD EPYC).", "The learned potential PET-OMat, finite-difference Hessian to precondition DFT's relaxation (56 atoms): 21 s on 4 vCPUs (AMD EPYC).", "VASP, MS2 relaxation (56 atoms, 8 k-points, 3 steps): 33 min on 16 vCPUs (AMD EPYC).", "VASP, MS2 single point with band energies (56 atoms, 12 k-points, bands at 79 k-points): 68 min on 16 vCPUs (AMD EPYC).", "Together these used 40 vCPU-hours."]}}